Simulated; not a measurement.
{"formula": "CrPaAsO6", "space_group": "P-31c", "property": "relaxed structure and formation energy", "method": {"name": "r²SCAN+U (U = 1 eV on Cr)", "program": "dft", "known_error": "On oxides and halides with a U in our tests, it missed measured formation enthalpies by 0.03 eV per atom and volumes by 1% on average."}, "notes": ["A learned potential took the relaxation's first steps, and DFT finished it. No distortion of lower symmetry was looked for, except any that an order of spins or orbitals brings, so the crystal may be unstable against one.", "The values with spin–orbit coupling rest on a further run, with no atom moved and the spins started along c. All the others leave it out. With Pa to Cm we haven't tested the coupling's effect on the formation energy against measurement, and it can differ much between functionals and between programs.", "The hull is built from a list of measured and predicted phases of these elements, in the same method. Most of those were relaxed by a learned potential and then loosely by DFT, which in a few left the potential's cell as it was.", "The energies of the metals with a U, and of O₂, F₂ and Cl₂, each have a shift that is fitted to measured formation enthalpies.", "The states at the Fermi level are averaged over about 0.1 eV.", "Through its 6 O, Cr shares edges with 3 Pa, and corners with 6 As. Through its 6 O, Pa shares edges with 3 Cr, and corners with 6 As. Through its 6 O, As shares corners with 6 Cr and 6 Pa.", "Our list of phases has no other structure of this formula, so none was compared.", "Few compounds of Pa have been made, so a missing competing phase is likelier than usual.", "Protactinium has no stable isotope, so this crystal is radioactive.", "r²SCAN+U can choose the wrong magnetic order, or give one to a crystal that really has none."], "caution": "Some of these results are doubtful; see the notes after them.", "structure": {"cell": {"a": 5.254, "c": 8.707}, "sites": [["Cr", "2c", "1/3", "2/3", 0.25], ["Pa", "2d", "2/3", "1/3", 0.25], ["As", "2b", 0, 0, 0], ["O", "12i", 0.0263, 0.337, 0.1246]], "relaxed_in": "r²SCAN+U (U = 1 eV on Cr)", "before_relaxation": {"source": "a calculated one from the Alexandria database", "space_group": "P-31c", "cell": {"a": 5.324, "c": 8.856}, "sites": [["Cr", "2c", "1/3", "2/3", 0.25], ["Pa", "2d", "2/3", "1/3", 0.25], ["As", "2b", 0, 0, 0], ["O", "12i", 0.0209, 0.3359, 0.1254]]}}, "values": {"formation_energy_eV_per_atom": -2.332, "energy_above_hull_meV_per_atom": 339, "band_gap_eV": 0.0, "states_at_fermi_level_per_eV_per_atom": 0.08, "unenhanced_sommerfeld_coefficient_mJ_per_K2_per_mol_of_atoms": 0.19, "density_g_per_cm3": 7.24, "volume_Å3_per_atom": 11.56, "magnetic_order": "ferromagnetic", "kind_of_order_is_decided_in_this_method": true, "net_moment_μB_per_formula_unit": 2.13, "formation_energy_with_spin_orbit_eV_per_atom": -2.344, "band_gap_with_spin_orbit_eV": 0.0, "states_at_fermi_level_with_spin_orbit_per_eV_per_atom": 0.08, "dimensions_of_bonding": 3, "is_polar": false, "nearest_neighbours_Å": {"Cr–O": 2.0, "As–O": 2.02, "Pa–O": 2.17}, "neighbours": {"Cr": "6 O at 2.00 Å [CrO₆ octahedron, angles 83 to 93°]", "Pa": "6 O at 2.17 Å [PaO₆ octahedron, angles 82 to 97°]", "As": "6 O at 2.02 Å [AsO₆ octahedron, angles 86 to 94°]", "O": "1 Cr at 2.00 Å, 1 As at 2.02 Å and 1 Pa at 2.17 Å"}, "shortest_distances_of_other_pairs_Å": {"Cr–Pa": 3.03}, "lowest_mixture_of_other_formulas": [{"formula": "PaO(AsO4)", "space_group": "C2/c", "share_of_atoms": 0.389, "formation_energy_eV_per_atom": -2.699, "structure_is_from": "Alexandria"}, {"formula": "CrPaO4", "space_group": "Pbcn", "share_of_atoms": 0.333, "formation_energy_eV_per_atom": -3.303, "structure_is_by_analogy": true}, {"formula": "CrAsO3", "space_group": "R-3", "share_of_atoms": 0.278, "formation_energy_eV_per_atom": -1.874, "structure_is_from": "our own calculations"}], "energy_above_that_mixture_meV_per_atom": 339}, "notes_on_the_results": {"notes": ["The formation energy is relative to Cr's fitted energy, tetragonal Pa, black As (not its usual form) and O₂'s fitted energy.", "Occupations of the d shells' natural orbitals, out of 1 for each spin, with U = 1 eV on Cr: Cr, majority 0.97, 0.94 × 2, 0.32 × 2 and minority 0.26 × 2, 0.11 × 2, 0.09.", "The electrons with a U may settle in several states, and this is the lowest that a search found in this cell.", "Its electrons could fill whole bands, but these overlap the next by at least 0.79 eV.", "The crystal comes out as a metal with its U, which suits insulators: a U favours moments, and an order of charges or orbitals that would open a gap can be missed."]}, "run_times": {"relaxation_and_ground_state": ["The learned potential PET-OMat, first guess at the structure, which DFT may not use (18 atoms): 11 s on 4 vCPUs (Intel Xeon).", "r²SCAN+U single point, 7 runs (18 atoms): from 21 s (24 k-points, spin-polarised, light settings) to 99 s (144 k-points, spin-polarised, light settings) on 4 vCPUs (Intel Xeon), summing to 5.7 min.", "r²SCAN+U single point, 6 runs (spin-polarised): from 18 s (36 atoms, 72 k-points, light settings) to 67 s (36 atoms, 90 k-points) on 16 vCPUs, summing to 3.5 min.", "r²SCAN+U search for the lowest filling of the orbitals, 2 runs (18 atoms, 18 k-points, spin-polarised, light settings): 16 to 58 s each on 4 vCPUs (Intel Xeon).", "r²SCAN+U relaxation, 2 runs (spin-polarised): 43 s (18 atoms, 245 k-points, 6 steps) and 4.2 min (36 atoms, 54 k-points, 8 steps) on 16 vCPUs.", "r²SCAN+U single point with band energies, 3 runs (18 atoms, 600 k-points, spin-polarised): from 30 s (bands at 151 k-points) to 44 s (bands at 12 k-points) on 16 vCPUs, summing to 1.9 min.", "r²SCAN+U single point with density of states (18 atoms, 144 k-points, 1,152-point k-mesh for the density of states, spin-polarised): 31 s on 16 vCPUs (Intel Xeon).", "r²SCAN+U+SOC single point with density of states (18 atoms, 144 k-points, 1,152-point k-mesh for the density of states): 4.4 min on 16 vCPUs (Intel Xeon).", "Together these used 4.5 vCPU-hours."]}}